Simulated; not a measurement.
{"material": "Sb₂Te₃ on PtSTe", "family": "stacked monolayers of unlike semiconductors", "design": {"first": "PtSTe", "second": "Sb2Te3"}, "what": "The band offsets of one monolayer on another. The barrier for an electron is the second sheet's conduction edge less the first's, and for a hole the first's valence edge less the second's. Where a sheet's two faces are of different elements, the one named last faces the other sheet. A polar sheet's free structure may be given either way up. No sheet's stability was tested. Structures are Cartesian, in Å.", "method": "Each free sheet is relaxed in r²SCAN+rVV10 within its structure type, after a rough relaxation in PBEsol. Its band edges against the vacuum are HSE06's, with r²SCAN's shift by spin–orbit coupling. A slightly strained common cell, relaxed in r²SCAN+rVV10, adds the dipole that joining makes. It stands for a twisted or incommensurate stack, on which the spacing and binding depend. The sheets' mixing of states and screening of each other are left out, as are excitons, and an alloy is one ordered cell. All is in VASP, without spin polarisation.", "check_against_measurements": {"summary": "No barrier for electrons was scored against a measurement in this family. Five between dichalcogenides of Mo, W or Pt were missed by 0.07 eV on average (Baranowski 2017, Li 2021, Catanzaro 2023, Zhao 2024, Zhang 2025). The one that was found for another sheet, from MoS₂ into BN, is converted from two measurements for holes that disagree (Xing 2020, Huberich 2026), and the calculation is 1.3 eV under their mean. The barrier for holes failed its check, mostly through doubtful measurements that it missed by up to 2.8 eV, as from WSe₂ into SnS₂ (Zribi 2019). It was 0.4 to 0.5 eV too small into BN from three dichalcogenides (Ulstrup 2019, Sushko 2020, Magorrian 2022), and 0.4 too large from MoSe₂ into PbI₂ (Xiao 2020). From WS₂ into GaS it is 0.97 eV, against 0.58 for stoichiometric GaS and 0.92 for a sulphur-poor film (Lu 2021). The least change below is a guess from those misses. No binding energy was checked.", "properties": {"barrier for electrons": {"bar": "unchecked", "least_change_taken_as_resolved": "0.6 eV"}}, "failed": {"barrier for holes": "an error in a change of 1.12 eV, against a bar of 0.35 and 1.07 for predicting no change, mostly through three doubtful measurements among nine"}}, "caution": "Some of these results are doubtful; see the notes after them.", "first": {"name": "PtSTe", "formula": "PtTeS", "structure_type": "octahedra, like CdI₂", "edges_against_the_facing_vacuum_eV": {"r2SCAN": {"valence": -4.989, "conduction": -3.911}, "HSE06": {"valence": -5.158, "conduction": -3.717}, "HSE06_with_spin_orbit_shift": {"valence": -4.976, "conduction": -3.746}}, "edges_in_this_cell's_zone": ["Γ", "K"], "gap_eV": 1.23, "least_direct_gap_eV": 1.786, "vacuum_rise_from_far_to_facing_side_eV": -1.621, "before_relaxing": {"symbols": ["S", "Pt", "Te"], "cell": [[3.4463, 0.0, 0.0], [-1.72315, 2.984583, 0.0], [0.0, 0.0, 17.243592]], "positions": [[-0.0, 1.989722, 7.0], [0.0, 0.0, 8.359818], [1.72315, 0.994861, 10.243592]]}, "relaxed": {"symbols": ["S", "Pt", "Te"], "cell": [[3.755893, 0.0, 0.0], [-1.877947, 3.252699, 0.0], [0.0, 0.0, 16.6527]], "positions": [[-0.0, 2.168466, 7.0], [-0.0, 0.0, 8.208981], [1.877947, 1.084233, 9.6527]]}}, "second": {"name": "Sb2Te3", "formula": "Sb2Te3", "structure_type": "five planes, like Bi₂Te₃", "edges_against_the_facing_vacuum_eV": {"r2SCAN": {"valence": -5.108, "conduction": -4.169}, "HSE06": {"valence": -5.252, "conduction": -4.156}, "HSE06_with_spin_orbit_shift": {"valence": -5.186, "conduction": -4.468}}, "edges_in_this_cell's_zone": ["0.35 Å⁻¹ from Γ", "Γ"], "gap_eV": 0.718, "least_direct_gap_eV": 0.953, "vacuum_rise_from_far_to_facing_side_eV": 0.0, "before_relaxing": {"symbols": ["Te", "Sb", "Te", "Sb", "Te"], "cell": [[4.245, 0.0, 0.0], [-2.1225, 3.676278, 0.0], [0.0, 0.0, 19.66]], "positions": [[0.0, 0.0, 7.0], [0.0, 2.450852, 8.415], [2.1225, 1.225426, 9.83], [0.0, 0.0, 11.245], [0.0, 2.450852, 12.66]]}, "relaxed": {"symbols": ["Te", "Sb", "Te", "Sb", "Te"], "cell": [[4.262789, 0.0, 0.0], [-2.131394, 3.691684, 0.0], [0.0, 0.0, 21.381159]], "positions": [[0.0, 0.0, 7.0], [0.0, 2.461122, 8.701821], [2.131394, 1.230561, 10.690579], [-0.0, 0.0, 12.679337], [0.0, 2.461122, 14.381159]]}}, "alignment": "type II, with electrons in Sb₂Te₃ and holes in PtSTe, 0.60 eV apart", "barriers_from_first_into_second_eV": {"electron": -0.626, "hole": 0.114}, "stack": {"principal_strains": [[-0.0085, -0.0085], [0.0087, 0.0087]], "spacing_A": 3.706, "rigid_binding_meV_per_A2": 15.39, "rise_of_second_sheet_by_the_dipole_eV": 0.095, "before_relaxing": {"symbols": ["S", "Pt", "Te", "S", "Pt", "Te", "S", "Pt", "Te", "S", "Pt", "Te", "Te", "Sb", "Te", "Sb", "Te", "Te", "Sb", "Te", "Sb", "Te", "Te", "Sb", "Te", "Sb", "Te"], "cell": [[7.447854, 0.0, 0.0], [-3.723927, 6.450031, 0.0], [0.0, 0.0, 27.615859]], "positions": [[0.0, 2.15001, 7.0], [0.0, 0.0, 8.208981], [1.861964, 1.075005, 9.6527], [-1.861963, 5.375025, 7.0], [-1.861963, 3.225015, 8.208981], [1e-06, 4.30002, 9.6527], [3.723927, 2.15001, 7.0], [3.723927, 0.0, 8.208981], [5.585891, 1.075005, 9.6527], [1.861964, 5.375025, 7.0], [1.861963, 3.225015, 8.208981], [3.723928, 4.30002, 9.6527], [4.033927, 2.32001, 20.615859], [2.792619, 0.17, 18.914038], [1.55131, 2.32001, 16.92528], [4.033927, 2.32001, 14.936522], [2.792619, 0.17, 13.2347], [0.31, 4.47002, 20.615859], [-0.931308, 2.320011, 18.914038], [-2.172617, 4.47002, 16.92528], [0.31, 4.47002, 14.936522], [-0.931308, 2.320011, 13.2347], [0.31, 0.17, 20.615859], [2.792619, 4.470021, 18.914038], [5.275237, 0.17, 16.92528], [0.31, 0.17, 14.936522], [2.792619, 4.470021, 13.2347]]}, "relaxed": {"symbols": ["S", "Pt", "Te", "S", "Pt", "Te", "S", "Pt", "Te", "S", "Pt", "Te", "Te", "Sb", "Te", "Sb", "Te", "Te", "Sb", "Te", "Sb", "Te", "Te", "Sb", "Te", "Sb", "Te"], "cell": [[7.447854, 0.0, 0.0], [-3.723927, 6.450031, 0.0], [0.0, 0.0, 27.742105]], "positions": [[0.005649, 2.148899, 7.0], [-0.002269, 0.000378, 8.224744], [1.853665, 1.084685, 9.690069], [-1.863964, 5.37179, 7.000945], [-1.853625, 3.219216, 8.225582], [0.001694, 4.302679, 9.704256], [3.724965, 2.150293, 7.001403], [3.717181, -0.000467, 8.228592], [5.577844, 1.06644, 9.695829], [1.857564, 5.379007, 7.000979], [1.86272, 3.230953, 8.225813], [3.73846, 4.296353, 9.681514], [4.033256, 2.320343, 20.742105], [2.790805, 0.170769, 19.055543], [1.555098, 2.313138, 17.072147], [4.035759, 2.31692, 15.099946], [2.80886, 0.154517, 13.397549], [0.31, 4.469106, 20.741118], [-0.931843, 2.320637, 19.056985], [-2.179688, 4.47148, 17.073504], [0.310559, 4.471539, 15.091828], [-0.923353, 2.333645, 13.392548], [0.308956, 0.169909, 20.73906], [2.795536, 4.468364, 19.056122], [5.278788, 0.175032, 17.069552], [0.309278, 0.172748, 15.103251], [2.767388, 4.471931, 13.407241]]}}, "notes_on_the_results": {"warnings": ["One barrier is too near zero for this method to settle the type of alignment."]}, "run_times": ["r²SCAN+rVV10 relaxation of a free sheet in VASP, on 8×8 k-points, 2 runs (3 to 5 atoms): 341 to 645 s each on 16 vCPUs (Intel Xeon).", "r²SCAN and HSE06 bands of a free sheet in VASP, on 12×12 k-points, 2 runs (3 to 5 atoms): 122 to 214 s each on 16 vCPUs (AMD EPYC, Intel Xeon).", "r²SCAN bands of a free sheet with spin–orbit coupling in VASP, on 24×24 k-points, 2 runs (3 to 5 atoms): 206 to 425 s each on 16 vCPUs (AMD EPYC, Intel Xeon).", "r²SCAN+rVV10 search for the stack's spacing in VASP, on 3×3 k-points (27 atoms): 737 s on 16 vCPUs (AMD EPYC).", "r²SCAN+rVV10 relaxation of the stack in VASP, on 3×3 k-points (27 atoms): 1,013 s on 16 vCPUs (AMD EPYC).", "r²SCAN+rVV10 energy and dipole of the stack in VASP, on 3×3 k-points (27 atoms): 242 s on 16 vCPUs (AMD EPYC).", "r²SCAN+rVV10 energy and dipole of the stack's lower sheet in VASP, on 3×3 k-points (12 atoms): 170 s on 16 vCPUs (AMD EPYC).", "r²SCAN+rVV10 energy and dipole of the stack's upper sheet in VASP, on 3×3 k-points (15 atoms): 191 s on 16 vCPUs (AMD EPYC)."]}